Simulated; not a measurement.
{"material": "amorphous B₃₉N₃₉C₂₂ at 2.855 g/cm³", "family": "covalent amorphous films", "design": {"base": "B", "second": "N", "second_percent": 39, "third": "C", "third_percent": 22, "fourth": null, "fourth_percent": 0, "packing": 79}, "nominal_atomic_percent": {"B": 39.0, "C": 22.0, "N": 39.0}, "method": "One cell of this glass, which learned potentials quenched from the melt and DFT then relaxed. One cell's values scatter about the glass's. Springs hindered gas molecules from forming while it was hot, and where there is Si they also hinder any O from bonding to C or H. The density is an input. So fast a quench leaves far more dangling bonds than a real film has, and the composition may really crystallise or unmix. VASP then calculated the cells in r²SCAN+rVV10 at one k-point, without spin. A cell counts as relaxed if no force is over 0.15 eV/Å. A learned potential proposes how the ions follow a strain or a field, and directions in which it slides are pinned. That can leave one cell's modulus a fifth too high. The moduli are Voigt's averages, an upper bound. Neighbours are counted within 0.4 Å of the sum of their covalent radii but not across four-membered rings, and their means are over the atoms other than hydrogen. The mean bond length averages each kind of bond's median, and leaves out bonds to hydrogen. The formation energy is from the elements' crystals and molecules, whose runs had their own cutoff and k-meshes, with no correction. The electrons' responses are plain r²SCAN's. The spectrum is of independent electrons on a finer mesh, with the empty bands raised by HSE06's shift. The index is at 633 nm, from ε∞ in a finite field, with that spectrum's dispersion. A defect's absorption can pull a cell's index below √ε∞.", "check_against_measurements": {"summary": "Against measurements on deposited films, at their measured densities, this method's mean error, and its root-mean-square error in a change, were: Young's modulus 15% high and 31% (9 cases, and 4 with no value); index 31% high and 76% (10 cases, and 7 with no value); dielectric constant κ 4% low and 23% (13 cases, and 1 with no value). Over amorphous materials of all sorts, they were 1% high and 2% for 50 bond lengths, and 1% high and 13% for 53 coordination numbers. The index did no better than predicting no change. No formation energy or thermal conductivity was compared.", "properties": {"Young's modulus": {"bar": "missed, with an error in a change of 31%, against a bar of 22% and 143% for predicting no change", "least_change_taken_as_resolved": "37%"}, "dielectric constant κ": {"bar": "missed, with an error in a change of 23%, against a bar of 15% and 40% for predicting no change", "least_change_taken_as_resolved": "27%"}, "mean bond length": {"bar": "missed, with an error in a change of 2.7% among films, against a bar of 2% and 22% for predicting no change", "least_change_taken_as_resolved": "4%"}, "mean coordination number": {"bar": "missed, with an error in a change of 13% (15% among films), against a bar of 10% and 69% for predicting no change", "least_change_taken_as_resolved": "17%"}}, "failed": {"refractive index": "an error in a change of 76%, against a bar of 3.5% and 18% for predicting no change"}}, "atoms_in_the_cell": {"B": 39, "C": 22, "N": 39}, "density_g_per_cm3": 2.855, "youngs_modulus_gpa": 385.47, "mean_coordination": 3.4, "mean_bond_length_angstrom": 1.496, "formation_energy_ev_per_atom": -0.498, "pressure_gpa": 10.466, "bulk_modulus_gpa": 247.982, "shear_modulus_gpa": 155.315, "failures": [], "structure_from_the_learned_potential": {"cubic_cell_side_angstrom": 8.949, "positions_angstrom": {"B": [[7.375, 8.142, 3.595], [3.564, 3.007, 0.171], [4.941, 7.465, 2.587], [4.15, 0.567, 1.501], [0.937, 7.026, 2.597], [5.233, 4.499, 5.341], [0.133, 2.61, 6.712], [5.347, 4.282, 7.798], [8.547, 6.045, 4.513], [6.276, 2.188, 0.967], [7.322, 0.071, 6.596], [0.732, 8.255, 4.823], [7.692, 1.45, 4.844], [6.303, 5.801, 3.408], [2.896, 0.625, 5.748], [0.472, 0.605, 3.174], [5.166, 3.676, 2.88], [4.988, 1.237, 8.373], [3.177, 0.635, 7.974], [8.575, 7.109, 6.625], [3.21, 6.672, 1.674], [8.385, 3.745, 4.475], [3.186, 4.075, 4.206], [1.097, 2.652, 4.474], [6.664, 6.331, 8.202], [0.91, 0.176, 6.987], [7.335, 2.859, 2.543], [2.738, 1.884, 2.953], [2.772, 8.307, 3.248], [3.736, 2.903, 6.603], [6.514, 2.448, 7.052], [6.957, 7.382, 1.341], [7.68, 4.717, 6.608], [3.414, 3.962, 1.5], [5.279, 5.413, 1.08], [5.171, 8.018, 0.04], [4.836, 8.232, 6.6], [5.387, 8.746, 4.897], [6.499, 6.726, 5.684]], "C": [[8.934, 3.957, 7.486], [0.933, 5.945, 0.349], [2.54, 5.835, 5.406], [0.479, 0.346, 0.651], [1.518, 7.009, 1.191], [2.197, 7.046, 7.536], [3.552, 6.949, 3.286], [4.35, 6.792, 6.441], [3.13, 5.751, 4.139], [8.563, 0.481, 1.827], [8.632, 2.5, 0.464], [2.048, 8.383, 8.092], [1.133, 4.824, 7.078], [8.891, 4.845, 2.345], [1.744, 4.743, 5.833], [8.77, 3.814, 0.018], [2.99, 6.677, 6.436], [1.368, 8.296, 0.422], [1.354, 5.967, 7.938], [0.159, 4.893, 0.905], [0.336, 1.488, 8.761], [6.022, 0.988, 2.986]], "N": [[7.838, 1.913, 1.464], [1.303, 8.214, 3.403], [6.547, 7.6, 8.921], [5.199, 6.002, 5.775], [8.502, 8.461, 7.092], [5.841, 5.275, 8.7], [7.125, 6.712, 4.23], [0.274, 6.983, 5.392], [6.149, 2.006, 8.432], [5.545, 1.141, 1.765], [7.787, 8.193, 2.125], [4.107, 3.588, 5.375], [7.431, 6.187, 6.959], [1.379, 1.83, 3.375], [5.853, 8.647, 3.519], [4.082, 3.585, 7.882], [6.794, 1.878, 3.615], [3.149, 1.607, 6.786], [0.29, 5.884, 3.144], [4.163, 0.057, 5.375], [6.082, 3.47, 1.781], [8.359, 3.801, 3.017], [6.985, 1.436, 6.219], [6.292, 3.896, 6.676], [5.675, 4.611, 3.868], [3.836, 5.352, 1.324], [1.832, 3.768, 4.836], [3.705, 1.48, 0.231], [8.773, 2.486, 5.19], [0.668, 1.555, 7.466], [3.275, 0.606, 2.663], [1.586, 0.138, 5.664], [8.347, 0.168, 4.312], [3.562, 3.271, 2.885], [4.642, 8.858, 7.894], [8.162, 4.819, 5.22], [6.056, 6.361, 2.054], [6.251, 8.172, 5.998], [4.342, 7.966, 1.232]]}}, "structure_relaxed_by_dft": {"cubic_cell_side_angstrom": 8.949, "positions_angstrom": {"B": [[7.38, 8.139, 3.599], [3.612, 3.007, 0.155], [4.939, 7.465, 2.618], [4.146, 0.567, 1.528], [0.933, 7.028, 2.581], [5.232, 4.497, 5.344], [0.089, 2.595, 6.693], [5.365, 4.301, 7.799], [8.559, 6.042, 4.518], [6.255, 2.186, 0.958], [7.329, 0.066, 6.623], [0.754, 8.253, 4.817], [7.699, 1.45, 4.834], [6.313, 5.794, 3.419], [2.916, 0.65, 5.745], [0.466, 0.601, 3.151], [5.142, 3.693, 2.885], [4.945, 1.254, 8.343], [3.173, 0.619, 7.998], [8.6, 7.106, 6.623], [3.197, 6.692, 1.678], [8.418, 3.754, 4.466], [3.163, 4.076, 4.197], [1.107, 2.611, 4.468], [6.68, 6.332, 8.199], [0.934, 0.17, 6.982], [7.328, 2.874, 2.546], [2.727, 1.878, 2.939], [2.771, 8.307, 3.249], [3.747, 2.912, 6.61], [6.542, 2.446, 7.074], [6.948, 7.375, 1.349], [7.688, 4.708, 6.612], [3.446, 3.983, 1.504], [5.27, 5.44, 1.077], [5.175, 8.022, 0.06], [4.84, 8.252, 6.604], [5.402, 8.773, 4.901], [6.511, 6.726, 5.711]], "C": [[8.943, 3.939, 7.492], [0.929, 5.954, 0.323], [2.511, 5.808, 5.387], [0.466, 0.341, 0.639], [1.538, 7.01, 1.184], [2.204, 7.034, 7.518], [3.557, 6.961, 3.307], [4.325, 6.823, 6.39], [3.069, 5.744, 4.113], [8.537, 0.489, 1.808], [8.605, 2.491, 0.454], [2.054, 8.377, 8.088], [1.149, 4.791, 7.078], [8.881, 4.856, 2.332], [1.755, 4.699, 5.848], [8.789, 3.802, 0.026], [2.96, 6.682, 6.39], [1.364, 8.291, 0.416], [1.339, 5.96, 7.922], [0.141, 4.905, 0.902], [0.317, 1.481, 8.737], [6.015, 0.99, 2.984]], "N": [[7.827, 1.908, 1.466], [1.299, 8.213, 3.378], [6.546, 7.594, 8.927], [5.21, 5.991, 5.824], [8.518, 8.454, 7.091], [5.873, 5.275, 8.714], [7.12, 6.716, 4.24], [0.309, 6.978, 5.386], [6.128, 1.986, 8.431], [5.55, 1.132, 1.763], [7.766, 8.205, 2.12], [4.112, 3.568, 5.37], [7.45, 6.184, 6.96], [1.357, 1.832, 3.327], [5.838, 8.655, 3.522], [4.092, 3.611, 7.881], [6.78, 1.884, 3.623], [3.179, 1.609, 6.811], [0.29, 5.886, 3.136], [4.19, 0.08, 5.394], [6.057, 3.467, 1.794], [8.346, 3.81, 3.011], [7.04, 1.442, 6.244], [6.309, 3.896, 6.692], [5.673, 4.613, 3.879], [3.817, 5.365, 1.306], [1.821, 3.731, 4.83], [3.698, 1.482, 0.249], [8.776, 2.484, 5.176], [0.679, 1.559, 7.457], [3.299, 0.615, 2.71], [1.61, 0.147, 5.654], [8.349, 0.17, 4.308], [3.529, 3.283, 2.872], [4.641, 8.844, 7.91], [8.178, 4.813, 5.231], [6.042, 6.368, 2.072], [6.258, 8.176, 6.014], [4.35, 7.976, 1.252]]}}, "run_times": ["melt and quenches on learned NEPs in LAMMPS, and an anneal on PET-MAD-S 1.6, 6 runs (100 atoms): 4,984 to 5,766 s each on 4 vCPUs (AMD EPYC).", "r²SCAN+rVV10 relaxation in VASP, 5 runs (100 atoms): 222 to 600 s each on 16 vCPUs (AMD EPYC, Intel Xeon).", "r²SCAN response to a field in VASP, with no result: 2,303 s on 16 vCPUs (AMD EPYC).", "r²SCAN+rVV10 elastic constants in VASP, 5 runs (100 atoms): 463 to 760 s each on 16 vCPUs (AMD EPYC, Intel Xeon).", "HSE06 levels in VASP, 3 runs (100 atoms): 55 to 94 s each on 16 vCPUs (AMD EPYC).", "r²SCAN optical spectrum in VASP, 3 runs (100 atoms): 205 to 324 s each on 16 vCPUs (AMD EPYC).", "r²SCAN response to a field in VASP, 2 runs (100 atoms): 576 to 656 s each on 16 vCPUs (AMD EPYC).", "r²SCAN+rVV10 force constants in VASP, with no result: 328 s on 16 vCPUs (AMD EPYC).", "r²SCAN+rVV10 force constants in VASP (100 atoms): 476 s on 16 vCPUs (AMD EPYC)."]}